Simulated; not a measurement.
{"formula": "TlLuNb6Cl18", "space_group": "R3", "property": "relaxed structure and formation energy", "method": {"name": "r²SCAN", "program": "dft", "known_error": "On oxides and halides in our tests, it missed measured formation enthalpies by 0.07 eV per atom and volumes by 1% on average. Its competing phases and elements may have used any of our builds. Put on one zero, their energies agreed within 0.13 meV per atom in nine of ten, but about one magnetic run in fifty ended in another state."}, "notes": ["A learned potential took the relaxation's first steps, and DFT finished it. No distortion of lower symmetry was looked for, except any that an order of spins or orbitals brings, so the crystal may be unstable against one.", "The values with spin–orbit coupling rest on a further run, with no atom moved. All the others leave it out.", "The hull is built from a list of measured and predicted phases of these elements, in the same method. Most of those were relaxed by a learned potential and then loosely by DFT, which in a few left the potential's cell as it was.", "In our tests the cohesive energies of 22 transition metals missed by 0.4 eV per atom on average, and a compound carries its elements' errors in proportion.", "Without spin–orbit coupling, which lowers free atoms of Tl, Pb, Bi and Po, the cohesive energy is too high.", "A label such as Nb1 counts that element's sites, in the structure's order.", "The formation energy is relative to hcp Tl, hcp Lu (ferromagnetic in r²SCAN, unlike the real metal; the moments lower that metal by about 25 meV per Lu atom), bcc Nb and Cl₂ molecules.", "Our list of phases has no other structure of this formula, so none was compared.", "The gap of a halide in r²SCAN is typically 25 to 35% too narrow, by our tests."], "structure": {"cell": {"a": 9.345, "c": 25.452}, "sites": [["Tl", "3a", 0, 0, 0.0027], ["Lu", "3a", 0, 0, 0.2802], ["Nb", "9b", 0.043, 0.1976, 0.8281], ["Nb", "9b", 0.1797, 0.7108, 0.4015], ["Cl", "9b", 0.0232, 0.2383, 0.2227], ["Cl", "9b", 0.0514, 0.2334, 0.6712], ["Cl", "9b", 0.0522, 0.2514, 0.4488], ["Cl", "9b", 0.1197, 0.6944, 0.0069], ["Cl", "9b", 0.1343, 0.7181, 0.7806], ["Cl", "9b", 0.1513, 0.7174, 0.5586]], "relaxed_in": "r²SCAN", "before_relaxation": {"source": "a guess, made by putting other elements into another crystal's structure, and relaxing or resizing it with learned potentials", "space_group": "R3", "cell": {"a": 9.349, "c": 25.442}, "sites": [["Tl", "3a", 0, 0, 0], ["Lu", "3a", 0, 0, 0.2806], ["Nb", "9b", 0.0432, 0.1977, 0.828], ["Nb", "9b", 0.1796, 0.7107, 0.4015], ["Cl", "9b", 0.0232, 0.2383, 0.2227], ["Cl", "9b", 0.051, 0.2328, 0.671], ["Cl", "9b", 0.0525, 0.2515, 0.4489], ["Cl", "9b", 0.1198, 0.6941, 0.0071], ["Cl", "9b", 0.1339, 0.7179, 0.7807], ["Cl", "9b", 0.1514, 0.7177, 0.5586]]}}, "values": {"formation_energy_eV_per_atom": -1.703, "energy_above_hull_meV_per_atom": 0, "cohesive_energy_eV_per_atom": 4.33, "band_gap_eV": 1.11, "gap_is_direct": false, "least_direct_gap_eV": 1.17, "density_g_per_cm3": 4.08, "volume_Å3_per_atom": 24.68, "magnetic_order": "none", "formation_energy_with_spin_orbit_eV_per_atom": -1.695, "band_gap_with_spin_orbit_eV": 1.04, "least_direct_gap_with_spin_orbit_eV": 1.14, "dimensions_of_bonding": 3, "is_polar": true, "nearest_neighbours_Å": {"Nb–Cl": 2.45, "Lu–Cl": 2.58, "Tl–Cl": 3.45}, "neighbours": {"Tl": "12 Cl (3 at 3.45, 6 at 3.55 and 3 at 3.56 Å) [TlCl₁₂ anticuboctahedron]", "Lu": "6 Cl (3 at 2.58 and 3 at 2.63 Å) [LuCl₆ octahedron]", "Nb1 and Nb2": "5 Cl at 2.45 to 2.69 Å and 4 Nb at 2.90 to 2.91 Å", "Cl1": "1 Lu at 2.58 Å and 1 Nb at 2.67 Å", "Cl2, Cl5 and Cl6": "2 Nb at 2.46 Å (73° apart) and 1 Tl at 3.45 to 3.56 Å", "Cl3": "2 Nb at 2.45 Å (73° apart)", "Cl4": "1 Lu at 2.63 Å, 1 Nb at 2.69 Å and 1 Tl at 3.55 Å"}, "lowest_mixture_of_other_formulas": [{"formula": "Nb3Cl7", "space_group": "Cmce", "share_of_atoms": 0.577, "formation_energy_eV_per_atom": -1.545, "structure_is_from": "the Materials Project"}, {"formula": "Tl2Nb3Cl9", "space_group": "C2/m", "share_of_atoms": 0.269, "formation_energy_eV_per_atom": -1.477, "structure_is_from": "the Materials Project"}, {"formula": "LuCl3", "space_group": "C2/m", "share_of_atoms": 0.154, "formation_energy_eV_per_atom": -2.568, "structure_is_from": "Alexandria"}], "energy_above_that_mixture_meV_per_atom": -19}, "notes_on_the_results": {"notes": ["Through its 12 Cl, Tl shares faces with 3 Nb, edges with 3 Nb, and corners with 3 Lu and 6 Nb. Through its 6 Cl, Lu shares corners with 3 Tl and 6 Nb. Through its 5 Cl, Nb1 shares an edge with 1 Tl, and corners with 1 Tl, 1 Lu and 4 Nb (Nb–Cl–Nb 73°). Through its 5 Cl, Nb2 shares a face with 1 Tl, and corners with 1 Tl, 1 Lu and 4 Nb (Nb–Cl–Nb 73°).", "The relaxed crystal is itself among the listed phases, one built by analogy with a form of KYNb₆Cl₁₈.", "No lower state came from starting with parallel or opposed spins.", "The band gap is indirect, from Γ to a point near k = (0.29, −0.03, 1.26). The least direct gap lies at a point near k = (0.04, 0.13, 0). Here k is in the reciprocal axes of the conventional cell."]}, "run_times": {"relaxation_and_ground_state": ["The learned potential PET-MAD, first guess at the structure, which DFT may not use (26 atoms): 10 s on 4 vCPUs (Intel Xeon).", "r²SCAN single point, 3 runs (26 atoms, 16 k-points): from 9 s to 46 s (spin-polarised) on 4 vCPUs, summing to 75 s.", "r²SCAN single point (26 atoms, 16 k-points, spin-polarised, light settings): 11 s on 16 vCPUs (AMD EPYC).", "r²SCAN relaxation, 2 runs (26 atoms): 17 s (4×4×4 k-mesh, 2 steps) and 18 s (16 k-points, 5 steps) on 16 vCPUs (Intel Xeon).", "r²SCAN single point with band energies, 3 runs (26 atoms, 16 k-points): from 26 s (bands at 39 k-points) to 33 s (bands at 38 k-points) on 16 vCPUs (Intel Xeon), summing to 88 s.", "r²SCAN+SOC single point with band energies (26 atoms, 16 k-points, bands at 10 k-points): 51 s on 16 vCPUs (Intel Xeon).", "Together these used 55 vCPU-minutes."]}}